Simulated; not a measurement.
{"formula": "Th(AsO4)Cl", "space_group": "C2/m", "property": "band gap", "method": {"name": "HSE06, without phonons or spin–orbit coupling, but for the values that name the coupling", "program": "dft", "known_error": "In our tests on crystals other than halides to which it gave 4 to 6 eV, HSE06 missed 14 measured band gaps by 0.4 eV on average, nearly always too narrow, and 28 edges of absorption by as much, either way."}, "notes": ["The change that spin–orbit coupling makes to the gap is from HSE06 made self-consistent with it."], "structure": {"cell": {"a": 10.189, "b": 7.197, "c": 6.812, "beta": 105.19}, "sites": [["Th", "4i", 0.236, 0, 0.1422], ["As", "4i", 0.3636, 0, 0.7325], ["O", "4i", 0.2829, 0, 0.4865], ["O", "4i", 0.4686, 0, 0.229], ["O", "8j", 0.1899, 0.3205, 0.1431], ["Cl", "4i", 0.0209, 0, 0.7674]], "relaxed_in": "r²SCAN", "starting_structure": "a calculated one from the Alexandria database"}, "values": {"band_gap_eV": 5.67, "gap_type": "direct", "valence_top_at": "Γ", "conduction_bottom_at": "Γ", "least_direct_gap_eV": 5.67, "band_gap_with_spin_orbit_eV": 5.68, "least_direct_gap_with_spin_orbit_eV": 5.68}, "ground_state": {"method": "r²SCAN", "program": "dft", "energy_above_hull_meV_per_atom": 0, "band_gap_eV": 4.58, "band_gap_with_spin_orbit_eV": 4.6, "magnetic_order": "none"}, "run_times": {"this_property": ["HSE06 single point with band energies (14 atoms, 3×3×3 k-mesh, bands at 8 k-points): 17 s on 16 vCPUs (AMD EPYC).", "HSE06 single point (14 atoms, 18 k-points): 14 s on 16 vCPUs (AMD EPYC).", "HSE06+SOC single point (14 atoms, 18 k-points): 52 s on 16 vCPUs (AMD EPYC).", "Together these used 22 vCPU-minutes."]}}